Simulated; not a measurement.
{"formula": "VMn3Ga2C2", "space_group": "P3m1", "property": "Bader charges", "method": {"name": "r²SCAN, with Bader's analysis of the density", "program": "our DFT code", "known_error": "In our tests on over 100 crystals, our DFT code's and VASP's mean charges of an element differed by 0.01 e in the median, and by about 0.3 e at most, in perchlorates, where our DFT code's match a calculation with all the electrons."}, "notes": ["Sites are numbered by element in the order of the structure's list, and are given only where an element's atoms differ by 0.05 e or more.", "A Bader charge is not an oxidation state: in a salt it's usually smaller, and in an alloy it also counts how the atoms share the space.", "Our own script averages the atoms' charges, and gives any maximum of the density on a bond between two like atoms of a non-metal or metalloid to those atoms.", "Electrons between the atoms, as in an electride, count as an atom's unless the density has a maximum there.", "The remaining notes are on the crystal's structure and ground state.", "r²SCAN can give a metal moments that are too large, or that the real one lacks, and can choose the wrong order."], "caution": "The crystal's structure or ground state is in some doubt; see the notes after the results.", "values": {"mean_charges_e": {"V": 1.21, "Mn": 0.84, "Ga": -0.38, "C": -1.48}, "charges_of_unlike_sites_e": {"Ga1": -0.31, "Ga2": -0.46, "C1": -1.37, "C2": -1.59}, "mean_basin_volumes_Å3": {"V": 9.3, "Mn": 9.9, "Ga": 16.8, "C": 9.8}}, "structure": {"cell": {"a": 2.91, "c": 12.57}, "sites": [["V", "1a", 0, 0, 0], ["Mn", "1a", 0, 0, 0.3311], ["Mn", "1b", "1/3", "2/3", 0.4995], ["Mn", "1b", "1/3", "2/3", 0.827], ["Ga", "1a", 0, 0, 0.6636], ["Ga", "1b", "1/3", "2/3", 0.1658], ["C", "1c", "2/3", "1/3", 0.4154], ["C", "1c", "2/3", "1/3", 0.9133]], "relaxed_in": "r²SCAN", "starting_structure": "a calculated one from the Open Quantum Materials Database"}, "ground_state": {"method": "r²SCAN", "program": "our DFT code", "energy_above_hull_meV_per_atom": 26, "magnetic_order": "antiferromagnetic", "kind_of_order_is_decided_in_this_method": false}, "notes_on_the_results": {"notes": ["The remaining notes are on the crystal's structure and ground state.", "The magnetic order is undecided, since the lowest states are too close to rank with confidence."]}, "run_times": {"this_property": ["Our DFT code, r²SCAN single point with Bader charges (16 atoms, 578 k-points, spin-polarised): 56 s on 16 vCPUs (AMD EPYC)."]}}